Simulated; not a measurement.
{"formula": "YAlO3", "space_group": "Imma", "property": "electric field gradients and quadrupole couplings", "method": {"name": "r²SCAN", "program": "dft", "known_error": "In our tests on 74 crystals, 83 quadrupole couplings of various elements lay typically 10% from the measured ones, and within 25% four times in five, though small ones can be far off."}, "notes": ["The gradients are for atoms at rest. Vzz is the tensor's principal value of largest size. A coupling is the size of eQVzz/h, for the isotope's tabulated quadrupole moment Q (Stone, IAEA, INDC(NDS)-0833, 2021). A site's number counts its element's sites in the structure's order.", "The remaining notes are on the crystal's structure and ground state.", "The gap in r²SCAN is typically 20 to 30% too narrow, by our tests."], "caution": "Some of these results are doubtful; see the notes after them.", "structure": {"cell": {"a": 5.203, "b": 7.416, "c": 5.243}, "sites": [["Y", "4e", 0, 0.25, 0.487], ["Al", "4a", 0, 0, 0], ["O", "4e", 0, 0.25, 0.9121], ["O", "8g", 0.25, 0.0483, 0.25]], "relaxed_in": "r²SCAN", "starting_structure": "a guess, made by putting other elements into another crystal's structure, and relaxing or resizing it with learned potentials"}, "values": {"sites": {"Y": {"Vzz_1e21_V_per_m2": -7.83, "asymmetry": 0.56}, "Al": {"Vzz_1e21_V_per_m2": -0.39, "asymmetry": 0.87, "Vzz_axis": "at 44° to its shortest bond (to O)", "isotope": "27Al", "quadrupole_coupling_size_MHz": 1.37, "highest_NQR_line_MHz": 0.371}, "O1": {"Vzz_1e21_V_per_m2": -2.3, "asymmetry": 0.99, "isotope": "17O", "quadrupole_coupling_size_MHz": 1.43, "highest_NQR_line_MHz": 0.378}, "O2": {"Vzz_1e21_V_per_m2": 1.94, "asymmetry": 0.29, "isotope": "17O", "quadrupole_coupling_size_MHz": 1.2, "highest_NQR_line_MHz": 0.355}}}, "ground_state": {"method": "r²SCAN", "program": "dft", "energy_above_hull_meV_per_atom": 25, "magnetic_order": "none"}, "notes_on_the_results": {"notes": ["By Löwdin's projections, Al's p orbital along the axis of Vzz holds 0.46 electrons, and the two across it 0.46 each on average. These counts move charge from anions to cations, so they compare only between sites with like neighbours, and to about 0.03 electron. In our tests an imbalance of under 0.2 electron followed the gradient poorly.", "Where the asymmetry is near 1, Vzz's sign and axis say little.", "The remaining notes are on the crystal's structure and ground state.", "The crystal lies 25 meV per atom above another structure of this formula, one from the Materials Project in space group Pnma."]}, "run_times": {"this_property": ["r²SCAN single point with electric field gradients (10 atoms, 7×7×7 k-mesh): 6 s on 4 vCPUs (AMD EPYC).", "r²SCAN single point (10 atoms, 7×7×7 k-mesh): 5 s on 4 vCPUs (AMD EPYC).", "Together these used 44 vCPU-seconds."]}}